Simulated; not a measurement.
{"formula": "Zr5NbPd4", "space_group": "P4/mmm", "property": "relaxed structure and formation energy", "method": {"name": "r²SCAN", "program": "dft", "known_error": "On alloys and other crystals with few anions or none in our tests, it missed measured formation enthalpies by 0.05 eV per atom and volumes by 1.5% on average. Its competing phases and elements may have used any of our builds. Put on one zero, their energies agreed within 0.13 meV per atom in nine of ten, but about one magnetic run in fifty ended in another state."}, "notes": ["A learned potential took the relaxation's first steps, and DFT finished it. No distortion of lower symmetry was looked for, except any that an order of spins or orbitals brings, so the crystal may be unstable against one.", "The hull is built from a list of measured and predicted phases of these elements, in the same method. Most of those were relaxed by a learned potential and then loosely by DFT, which in a few left the potential's cell as it was.", "In our tests the cohesive energies of 22 transition metals missed by 0.4 eV per atom on average, and a compound carries its elements' errors in proportion.", "The states at the Fermi level are averaged over about 0.1 eV.", "A label such as Zr1 counts that element's sites, in the structure's order.", "The formation energy is relative to ω-Zr (lower in r²SCAN than its usual form), bcc Nb and fcc Pd (ferromagnetic in r²SCAN, unlike the real metal; the moments lower that metal by about 10 meV per Pd atom).", "Our list of phases has no other structure of this formula, so none was compared."], "caution": "Some of these results are doubtful; see the notes after them.", "structure": {"cell": {"a": 3.355, "c": 16.816}, "sites": [["Zr", "1a", 0, 0, 0], ["Zr", "2g", 0, 0, 0.1972], ["Zr", "2g", 0, 0, 0.3982], ["Nb", "1d", 0.5, 0.5, 0.5], ["Pd", "2h", 0.5, 0.5, 0.1061], ["Pd", "2h", 0.5, 0.5, 0.2952]], "relaxed_in": "r²SCAN", "before_relaxation": {"source": "a calculated one from the Alexandria database", "space_group": "P4/mmm", "cell": {"a": 3.387, "c": 16.741}, "sites": [["Zr", "1a", 0, 0, 0], ["Zr", "2g", 0, 0, 0.1958], ["Zr", "2g", 0, 0, 0.3981], ["Nb", "1d", 0.5, 0.5, 0.5], ["Pd", "2h", 0.5, 0.5, 0.1025], ["Pd", "2h", 0.5, 0.5, 0.295]]}}, "values": {"formation_energy_eV_per_atom": -0.468, "energy_above_hull_meV_per_atom": 89, "cohesive_energy_eV_per_atom": 5.6, "band_gap_eV": 0.0, "states_at_fermi_level_per_eV_per_atom": 0.96, "unenhanced_sommerfeld_coefficient_mJ_per_K2_per_mol_of_atoms": 2.27, "density_g_per_cm3": 8.55, "volume_Å3_per_atom": 18.93, "magnetic_order": "ferromagnetic", "kind_of_order_is_decided_in_this_method": false, "net_moment_μB_per_formula_unit": 0.37, "dimensions_of_bonding": 3, "is_polar": false, "nearest_neighbours_Å": {"Zr–Pd": 2.82, "Zr–Nb": 2.93}, "neighbours": {"Zr1": "8 Pd at 2.97 Å and 6 Zr (2 at 3.32 and 4 at 3.36 Å)", "Zr2": "8 Pd (4 at 2.82 and 4 at 2.89 Å) and 6 Zr (1 at 3.32, 4 at 3.36 and 1 at 3.38 Å)", "Zr3": "4 Nb at 2.93 Å, 4 Pd at 2.94 Å and 6 Zr (4 at 3.36, 1 at 3.38 and 1 at 3.42 Å)", "Nb": "8 Zr at 2.93 Å, 4 Nb at 3.36 Å and 2 Pd at 3.44 Å", "Pd1": "8 Zr (4 at 2.82 and 4 at 2.97 Å) and 5 Pd (1 at 3.18 and 4 at 3.36 Å)", "Pd2": "8 Zr (4 at 2.89 and 4 at 2.94 Å), 5 Pd (1 at 3.18 and 4 at 3.36 Å) and 1 Nb at 3.44 Å"}, "lowest_mixture_of_other_formulas": [{"formula": "ZrPd", "space_group": "Cmcm", "share_of_atoms": 0.6, "formation_energy_eV_per_atom": -0.68, "structure_is_from": "the Materials Project"}, {"formula": "Zr2Nb2Pd", "space_group": "I4/mmm", "share_of_atoms": 0.25, "formation_energy_eV_per_atom": -0.303, "structure_is_by_analogy": true}, {"formula": "Zr2Pd", "space_group": "I4/mmm", "share_of_atoms": 0.15, "formation_energy_eV_per_atom": -0.49, "structure_is_from": "the Materials Project"}], "energy_above_that_mixture_meV_per_atom": 89}, "notes_on_the_results": {"notes": ["Another state ties with parallel spins, which are shown by convention.", "The magnetic order is undecided, since the lowest states are too close to rank with confidence. DFT often gives a metal weak moments that the real one lacks, so this one's may not be real."]}, "run_times": {"relaxation_and_ground_state": ["The learned potential PET-MAD, first guess at the structure, which DFT may not use (10 atoms): 14 s on 4 vCPUs (AMD EPYC).", "r²SCAN single point, 15 runs (10 atoms): from 14 s (256 k-points, light settings) to 45 s (256 k-points, spin-polarised, light settings) on 4 vCPUs (Intel Xeon), summing to 7.5 min.", "r²SCAN single point, 12 runs (spin-polarised): from 14 s (10 atoms, 484 k-points) to 94 s (20 atoms, 242 k-points) on 16 vCPUs (Intel Xeon), summing to 9.1 min.", "r²SCAN relaxation, 5 runs: from 10 s (10 atoms, 256 k-points, 2 steps) to 1.9 min (20 atoms, 242 k-points, spin-polarised, 6 steps) on 16 vCPUs (Intel Xeon), summing to 3.9 min.", "r²SCAN single point with band energies (10 atoms, 484 k-points, bands at 141 k-points, spin-polarised): 34 s on 16 vCPUs (Intel Xeon).", "Together these used 4.1 vCPU-hours."]}}